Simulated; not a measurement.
{"film": "amorphous In–Ga oxide (In:Ga = 3:1)", "defect": "one added H", "series": "Added H atoms in amorphous In–Ga oxide (In:Ga = 3:1), from site to site", "method": "Plane-wave PAW DFT in our DFT code, at the one k-point (¼, ¼, ¼) and at the film's own fixed lattice. r²SCAN found the structures, with the middle of a smooth cutoff at 330 eV in the searches and then at 540 eV. HSE06, DD-PBE0 and HISS are single points at those structures, at 510 eV. DD-PBE0 has 1/ε∞ = 0.255 of exact exchange, by the film's calculated ε∞, and HISS is a double range-separated hybrid. An even number of electrons was relaxed without spin, and then tested for a lower magnetic state in r²SCAN, but in the hybrids only at saddles with a narrow gap. \"HSE06, relaxed\" is no single point, but has each structure converged again in HSE06. At each charge DFT relaxed starting structures about the site, and for a full shell that stayed there a learned potential proposed more. The lowest form at the site was taken, which needn't be the lowest in the cell. Where hops were searched, it then settled, step by step, into any lower minimum that it reaches with its electrons kept, either over less than 0.2 eV or, if that minimum is no hop away, by a way no higher than its lowest hop. Values are for the settled form unless they say otherwise. H was searched throughout one sphere, of radius 3.5 Å about an O, so its forms lie at different places. At +1 it's a hydroxyl. At −1 it was searched as H⁻ on metal, and separately as a hydroxyl beside two electrons that metals trap within 4.2 Å of the H, and a level takes the lower of those in each method unless it says otherwise. That second search mostly began by drawing two metals together as the O between them made way. It had no learned potential, hops or settling, so how fast its form arises is unknown, and charge 0 wasn't started from it. A formation energy has the Fermi level at the conduction edge, counts O from ½O₂ and H from ½H₂ at rest, and has Kumagai and Oba's correction for a charge's images. A level (q/q′) is the Fermi level at which those charges tie. Levels are counted from the same method's conduction edge in the perfect cell, with its atoms at rest, so a negative one is in the gap and a positive one in the band. That edge is at Γ, from a 2×2×2 mesh. Electrons that spread over more than a quarter of the atoms are the band's, and give no value. Atoms' shares and charges, lengths and harmonic wavenumbers are r²SCAN's. A free energy adds the ideal gas and three modes for each atom that comes or goes, and no other change in the film's vibrations or edges. To see whether the glass itself had relaxed, each full shell's form was undone, with any missing O put back in the best of up to 25 holes. A form one hop away wasn't, and may include such a gain. It's the end of one of the lowest few hops, and others may end lower. In, Ga and Zn count as bonded to O within 2.65, 2.35 and 2.5 Å, and to H within 2.45, 2.2 and 2.25. A bond to O is broken or made if it passes that by 0.15 Å on both sides. Coordinates are in Å from the O, the vacant site, the H or the middle of two H.", "film's_making": "The film is modelled by 8 cubic, periodic and stoichiometric cells of 180 atoms, with no surface and no hydrogen of their own. A learned potential cooled each from a melt, at 10 K/ps from 1,900 to 700 K, at no pressure. r²SCAN relaxed the cells to zero pressure, though a cube keeps a shear stress of about 1 GPa, and aged them: it put a vacancy (neutral, and +2) or a proton at each O, or a hydride beside each metal atom, relaxed, undid that and relaxed again, and kept any form that was over 0.04 eV lower with no O–O or metal–metal bond. A wider search can still find lower ones. A sputtered or ALD film isn't made so, and its structure may differ.", "known_errors": "At 34 sites r²SCAN's search was repeated with twice the effort and another seed. Of their 60 forms, 49 kept their energy within 0.05 eV. Seven came out lower, by up to 0.4 eV (about 30% of r²SCAN's gap), and four higher, by up to 0.75. Forms in five compositions were relaxed again in cells eight times as large, in r²SCAN at the lower cutoff and with no new search. Some bare vacancies then gave their electrons to the band, and fell by 0.4 to 1.5 eV (30% of r²SCAN's gap or more), so the small cell can hold forms that a film wouldn't. They were all three neutral ones whose filled level lay within 0.3 eV of the conduction edge, three of 13 from there to 0.7, and seven of nine at +1 within 0.6, but none of 13 deeper forms. With electrons kept at the defect, 39 levels moved by 0.05 eV (root mean square; 4% of that gap), and 81 formation energies by 0.06, but 20 others, in which more than five atoms move over 0.5 Å, by 0.18 (15%). At the same structures, 16 r²SCAN levels differed in VASP by 0.04 eV, and 40 formation energies by 0.07 (root mean squares; 3 and 5% of the gap). From each method's conduction edge, 29 levels lay on average 0.57 eV higher in r²SCAN than in the RPA with G₀W₀'s edge, and 0.40 higher in HSE06 (19 and 14% of G₀W₀'s gap). DD-PBE0's and HISS's differed from the RPA's by 2 and 5% of it (root mean squares), though their gaps are 17% wider. Those tests were made before the hydroxyl was searched at −1. With about twice the starts its energy stayed within 0.05 eV at 17 of 24 sites, fell at six, by up to 0.3 eV (about 25% of r²SCAN's gap), and rose at one, by 0.4. A site then also starts from the whole cell's other minima, which lowered about one in eight, by a median of 0.3 eV and up to 1.2. Others may be missed by as much. In cells eight times as large, 20 forms with two electrons trapped beside one H were relaxed again too. Five of the nine whose filled level lay over r²SCAN's conduction edge or within 0.3 eV of it gave them to the band, but none of 11 deeper ones. With their electrons kept, their levels moved by 0.05 eV (root mean square; 3% of r²SCAN's gap). With the hydroxyl, 13 r²SCAN levels differed in VASP by 0.02 eV (2% of the gap), and 11 lay on average 0.57 eV over the RPA's, HSE06's 0.36 over, DD-PBE0's 0.04 under and HISS's 0.06 over (19, 12, 1 and 2% of G₀W₀'s gap). The correction for images puts its whole charge at the H, which by a model of two point charges lowers its level by about 0.02 eV.", "lab_check": "We found no measured thermodynamic level or formation energy of this defect in an amorphous film, so those and their trends with composition are unchecked. r²SCAN and HSE06 make H a shallow donor in crystalline ZnO, In₂O₃ and β-Ga₂O₃, as H or muonium is observed to be, while DD-PBE0 and HISS put its (+1/−1) level 0.3 eV under β-Ga₂O₃'s conduction edge. In dense amorphous InGaZnO₄ each method makes the lowest H⁺ stabler than the lowest H⁻ up to the conduction edge, in all eight cells, and in HSE06 no neutral atom was stable at any of 58 sites, as measured carriers and muons imply. A hydroxyl beside two trapped electrons, which was searched after that check, is stabler than the cell's lowest H⁺ at the edge in one of them in DD-PBE0 and HISS, and in none in r²SCAN or HSE06. With no bar set, H⁻'s filled level there (at the 50 or so sites where it stood out from the valence band) was on average 27% shallower in HSE06 than a measured state that grows with H but may be OH's, and 3 to 6% deeper in HISS and DD-PBE0. Five of hydrogen's harmonic wavenumbers in crystalline ZnO and In₂O₃ were 5.3% from measured ones in r²SCAN (root mean square, with the stretches' anharmonicity taken out), which just misses our bar of 5%. HSE06's gap of amorphous InGaZnO₄ is 21% under measured ones, and DD-PBE0's and HISS's are 8 to 9% over.", "cell": {"atoms": "In54 Ga18 O108", "side_Å": 13.36, "film's_density_g/cm³": 6.51}, "site": "cell 2, site 144, an O that was chosen at random, apart from its cell's others", "cell's_gap_eV": {"r²SCAN": 1.31, "HSE06": 2.28, "DD-PBE0": 3.02, "HISS": 3.21, "HSE06, relaxed": 2.39}, "calculated_static_permittivity_in_the_correction": 15.0, "charges": [{"charge": "+1", "starting_structures": "56, of which 10 went to another place or bonding", "hydrogen_is": "a hydroxyl", "hydrogen": [{"nearest_O_Å": 0.989, "next_O_Å": 1.84, "between_those_O_Å": 2.81, "nearest_O's_metals": "In at 2.23 Å (6 O), In at 2.25 Å (6 O), In at 2.36 Å (6 O)", "Bader_charge_e": 0.6}], "from_the_chosen_site_Å": 3.04, "film's_change": {"furthest_move": "In by 1.09 Å", "move_over_0.5_Å": "3 In and 1 O", "bonds_broken": "5 In–O", "bonds_made": "3 In–O and 1 Ga–O"}, "atoms_within_3.5_Å_xyz": "H 0.00 0.00 0.00; O 0.60 0.34 -0.71; O -0.96 -0.35 1.53; O 0.85 -2.35 0.18; In -0.15 1.42 2.20; In 1.38 -1.50 -1.71; In -0.39 1.02 -2.59; O -2.27 0.31 -1.76; In -2.82 0.66 0.37; O 1.08 2.61 0.82; In 2.65 1.37 -0.18; O -1.65 2.40 0.99; In 0.29 -2.05 2.40; Ga -0.37 3.26 -0.17; O 0.06 -0.91 -3.24; O 3.28 -0.32 0.99; O 2.84 0.13 -1.96", "H's_wavenumbers_cm⁻¹": [3244, 1026, 949], "formation_energy_eV": {"r²SCAN": -1.16, "HSE06": -0.86, "DD-PBE0": -0.53, "HISS": -0.24, "HSE06, relaxed": -0.76}, "of_which_the_images'_correction_in_r²SCAN_eV": 0.09}, {"charge": "0", "searched_without": "any start from the hydroxyl beside trapped electrons, which with one electron may be a form too, and the lowest", "starting_structures": "2, of which 2 gave electrons to the conduction band", "no_form": "r²SCAN found none here, and the hybrids weren't tried."}, {"charge": "−1", "searched_as": "H⁻ on metal", "starting_structures": "45, of which 16 gave electrons to the conduction band and 6 went to another place or bonding", "hydrogen_is": "H on metal", "hydrogen": [{"nearest_O_Å": 2.491, "its_metals": "In at 1.82 Å (5 O), In at 1.86 Å (4 O)", "Bader_charge_e": -0.42}], "from_the_chosen_site_Å": 2.52, "film's_change": {"furthest_move": "O by 1.47 Å", "move_over_0.5_Å": "3 O and 1 In", "bonds_broken": "4 In–O and 2 Ga–O", "bonds_made": "4 In–O"}, "atoms_within_3.5_Å_xyz": "H 0.00 0.00 0.00; In 0.87 1.56 -0.35; In -1.12 -0.88 1.21; O -0.16 -2.47 0.25; O -1.21 2.24 -0.43; O 0.20 0.00 2.60; O 2.09 -1.04 -1.34; O 0.58 1.23 -2.44; O -0.91 -1.29 -2.48; O 2.33 1.40 1.19; O -2.89 0.16 0.71; Ga 2.06 0.02 2.38; In 0.72 -2.51 -1.88; In -1.82 2.43 1.46; Ga -0.70 0.33 -3.33", "H's_wavenumbers_cm⁻¹": [1768, 845, 572], "highest_filled_Kohn–Sham_level_with_over_8%_on_H,_where_near_or_over_the_valence_edge_eV": {"r²SCAN": -1.13, "HSE06": -1.96, "DD-PBE0": -2.68, "HISS": -2.75, "HSE06, relaxed": -2.07}, "formation_energy_eV": {"r²SCAN": 1.85, "HSE06": 1.65, "DD-PBE0": 1.31, "HISS": 1.12, "HSE06, relaxed": 1.6}, "of_which_the_images'_correction_in_r²SCAN_eV": 0.09, "a_lower_form_one_hop_away": {"hop": "from H on metal to a hydroxyl", "barrier_in_r²SCAN_eV": 0.85, "formation_energy_eV": {"r²SCAN": 0.95, "HSE06": 0.79, "DD-PBE0": 0.48, "HISS": 0.53, "HSE06, relaxed": 0.71}}, "to_add_for_a_free_energy_eV": {"for its H, against 0.05 bar of H₂": {"100 °C": 0.31}}}, {"charge": "−1", "searched_as": "a hydroxyl beside two trapped electrons", "starting_structures": "96, of which 67 gave electrons to the conduction band, 7 went to another place or bonding and 5 trapped their charge elsewhere in the film", "hydrogen_is": "a hydroxyl", "hydrogen": [{"nearest_O_Å": 0.969, "next_O_Å": 2.38, "between_those_O_Å": 3.05, "nearest_O's_metals": "Ga at 1.92 Å (4 O), Ga at 2.22 Å (5 O), In at 2.47 Å (4 O)", "Bader_charge_e": 0.56}], "trapped_electrons": {"of_the_highest_filled_level": "In with 4 O has 20% (and gains 0.65 e), In with 4 O has 13% (and gains 0.42 e)", "closest_of_those_metals": "In–In at 2.86 Å, against 3.57 in the perfect film"}, "from_the_chosen_site_Å": 2.54, "film's_change": {"furthest_move": "O by 1.77 Å", "move_over_0.5_Å": "5 O and 2 In", "bonds_broken": "5 In–O and 2 Ga–O", "bonds_made": "4 In–O"}, "atoms_within_3.5_Å_xyz": "H 0.00 0.00 0.00; O -0.53 0.34 0.73; O 0.10 0.90 -2.20; Ga -0.75 -1.03 2.06; Ga 0.95 1.83 1.42; O 1.95 0.28 1.66; In -2.52 0.40 -0.73; O -0.79 -2.02 -1.66; Ga 0.27 -0.84 -2.66; O 1.87 -1.35 -1.76; O 0.93 2.79 -0.13; O -0.14 -2.63 1.37; In 2.94 -0.63 0.01; In 0.86 -3.10 -0.88; O -2.08 2.55 -0.62; In 1.72 2.19 -2.06", "H's_wavenumbers_cm⁻¹": [3694, 799, 745], "trapped_electrons'_Kohn–Sham_level_eV": {"r²SCAN": -0.08, "HSE06": -0.54, "DD-PBE0": -1.21, "HISS": -0.96, "HSE06, relaxed": -0.78}, "formation_energy_eV": {"r²SCAN": 1.58, "HSE06": 1.33, "DD-PBE0": 1.01, "HISS": 0.99, "HSE06, relaxed": 1.27}, "of_which_the_images'_correction_in_r²SCAN_eV": 0.08, "relaxed_at_+1,_in_r²SCAN_at_the_lower_cutoff": {"over_the_form_given_at_+1_eV": 1.41, "film's_furthest_atom_from_its_first_place_Å": 1.04}}], "level_(+1/−1)_from_the_conduction_edge_eV": {"r²SCAN": 1.37, "HSE06": 1.09, "DD-PBE0": 0.77, "HISS": 0.62, "HSE06, relaxed": 1.02}, "that_level_with_each_form_at_−1_eV": {"searched as H⁻ on metal": {"r²SCAN": 1.5, "HSE06": 1.25, "DD-PBE0": 0.92, "HISS": 0.68, "HSE06, relaxed": 1.18}, "searched as a hydroxyl beside two trapped electrons": {"r²SCAN": 1.37, "HSE06": 1.09, "DD-PBE0": 0.77, "HISS": 0.62, "HSE06, relaxed": 1.02}}, "that_level_with_the_lower_forms_one_hop_away_eV": {"r²SCAN": 1.06, "HSE06": 0.83, "DD-PBE0": 0.5, "HISS": 0.39, "HSE06, relaxed": 0.73}, "stable_charge_at_the_conduction_edge,_before_any_hop": {"r²SCAN": "+1", "HSE06": "+1", "DD-PBE0": "+1", "HISS": "+1", "HSE06, relaxed": "+1"}, "those_methods_agree_on_it": true, "notes": ["At charge +1, the film doesn't go back once the defect is undone, but in r²SCAN stays 0.08 eV over where it began.", "In the first form at −1, the film doesn't go back once the defect is undone, but in r²SCAN stays 0.67 eV over where it began.", "In the second form at −1, in r²SCAN, the highest filled level lies over the conduction edge or within 0.3 eV of it, so in a larger cell the band may take its electrons.", "In the second form at −1, a start whose charge was trapped further off, and so doesn't count as this defect's, lay 0.6 eV lower in the search.", "In the second form at −1, the film doesn't go back once the defect is undone, but in r²SCAN stays 0.67 eV over where it began."], "note_on_the_runs": "A run of rough relaxations has up to four, with the time of all and the steps of the longest.", "run_times": ["rough r²SCAN relaxations of a search, in our DFT code, 30 runs (180 to 181 atoms): 44 to 502 s each on 8 vCPUs (AMD EPYC, Intel Xeon).", "relaxations with a learned potential, and not DFT, 2 runs (181 atoms): 9 s each on one shared H100.", "rough r²SCAN relaxations of a search, in our DFT code, 29 runs (180 to 181 atoms): 152 to 2,680 s each on 4 vCPUs (AMD EPYC, Intel Xeon).", "r²SCAN relaxation and single point, in our DFT code, 7 runs (180 to 181 atoms): 198 to 611 s each on 8 vCPUs (AMD EPYC, Intel Xeon).", "single points in HSE06, DD-PBE0, HISS, with the search for lower states, in our DFT code, 2 runs (181 atoms): 45 to 89 s each on one H100.", "HSE06 relaxation and single point, in our DFT code, 2 runs (181 atoms): 26 to 29 s each on one H100.", "r²SCAN force constants by finite differences, in our DFT code, 3 runs (181 atoms): 203 to 442 s each on 8 vCPUs (AMD EPYC).", "the molecule H₂ in each method, in our DFT code (2 atoms): 44 s on one H200.", "single points in HSE06, DD-PBE0, HISS, with the search for lower states, in our DFT code, 2 runs (180 to 181 atoms): 1,654 to 1,918 s each on 16 vCPUs (Intel Xeon).", "HSE06 relaxation and single point, in our DFT code, 2 runs (180 to 181 atoms): 451 to 1,009 s each on 16 vCPUs (AMD EPYC, Intel Xeon).", "single points in r²SCAN, HSE06, DD-PBE0, HISS, with the search for lower states, in our DFT code (180 atoms): 11,593 s on 32 vCPUs (Intel Xeon).", "single points in HSE06, with the search for lower states, in our DFT code (180 atoms): 43 s on one H100."]}